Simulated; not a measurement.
{"formula": "YNbCo2Sb2", "space_group": "Pmn2_1", "property": "band gap under pressure", "method": {"name": "r²SCAN, from cells of slightly less and more volume with the shape and atoms relaxed, at 0 K", "program": "dft", "known_error": "In our tests of r²SCAN on nine mostly stiff crystals without moments, the gap's dE/d ln V was on average 1.0 eV from the measured one and its dE/dP 7 meV per GPa, though a soft crystal's error per GPa can be many times that."}, "notes": ["The slopes leave out spin–orbit coupling, which can change them.", "The remaining notes are on the crystal's structure and ground state.", "r²SCAN puts the magnetic metals Cr, Fe and Co too low in energy beside many of their compounds, so one that has been made can seem unstable, most of all where that element is among its competing phases."], "caution": "Some of these results are doubtful; see the notes after them.", "values": {"gap_slope_with_pressure_meV_per_GPa": 6.0, "gap_slope_with_log_volume_eV": -0.74, "least_direct_gap_slope_with_log_volume_eV": null, "hydrostatic_bulk_modulus_GPa": 124}, "structure": {"cell": {"a": 4.304, "b": 8.684, "c": 6.119}, "sites": [["Y", "2a", 0, 0.1223, 0], ["Nb", "2a", 0, 0.6212, 0.0164], ["Co", "2a", 0, 0.3899, 0.2731], ["Co", "2a", 0, 0.8445, 0.2309], ["Sb", "2a", 0, 0.1363, 0.4993], ["Sb", "2a", 0, 0.6209, 0.5197]], "relaxed_in": "r²SCAN", "starting_structure": "a calculated one from the Open Quantum Materials Database"}, "ground_state": {"method": "r²SCAN", "program": "dft", "energy_above_hull_meV_per_atom": 69, "band_gap_eV": 1.0, "band_gap_with_spin_orbit_eV": 0.98, "magnetic_order": "none"}, "notes_on_the_results": {"notes": ["With 2% less and more volume (steps of 0.02 in ln V), and the shape and atoms relaxed, the pressure changes by +2.59 and −2.35 GPa, which is a bulk modulus of 124 GPa. Each 1% of volume changes a by 0.29%, b by 0.38% and c by 0.33%.", "The r²SCAN gap changes by +14 meV when squeezed and by −15 meV when stretched, so dE/d ln V is −0.74 eV and dE/dP is 6.0 meV per GPa.", "The least direct gap changes by +18 meV when squeezed and by −35 meV when stretched. Those make no single slope. The squeezed side alone gives a dE/d ln V of −0.89 eV and the stretched side −1.76, and neither counts as a result.", "A slope of under 1 eV in the volume is within the method's error, so even its sign is unsure.", "The remaining notes are on the crystal's structure and ground state.", "Without spin–orbit coupling, a narrow gap in r²SCAN of a compound of Sb, Te, Hg or Tl can be too wide as well as too narrow."]}, "run_times": {"this_property": ["r²SCAN relaxation in a fixed cell, 6 runs (12 atoms, 180 k-points): from 16 s (3 steps) to 25 s (4 steps) on 16 vCPUs (AMD EPYC), summing to 2.1 min.", "r²SCAN single point with band energies, 3 runs (12 atoms, 54 k-points, bands at 56 k-points): 28 to 30 s each on 4 vCPUs (AMD EPYC), summing to 88 s.", "Together these used 40 vCPU-minutes."]}}